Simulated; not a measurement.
{"formula": "CaSnTeO6", "space_group": "P312", "property": "dielectric response", "method": {"name": "r²SCAN perturbation theory, at 0 K", "program": "dft", "known_error": "In our tests against measurements, in r²SCAN, electronic permittivities of main-group and closed-shell compounds were typically 4% too high (65 crystals), and static ones under 20 were 4% off (85, mostly measured at room temperature)."}, "notes": ["The indices and the reflectance, at normal incidence, hold well below the gap and above the vibrations, and the polarisability is by Clausius and Mossotti's relation. A single permittivity is a mean over directions, and the single index and the reflectance follow from the mean electronic permittivity. The principal indices are listed lowest first, and the birefringence is their spread.", "Tensors have x along a and y in the plane of a and b, and a Born tensor is that of the atom at its site's listed position, with a row for each direction of the field.", "The listed frequencies are harmonic, at Γ and transverse, with each degenerate set given once. Stability away from Γ wasn't calculated.", "The static permittivity is for a cell that keeps its shape, so it leaves out any part from a piezoelectric strain.", "The values leave out spin–orbit coupling.", "The remaining notes are on the crystal's structure and ground state.", "The gap in r²SCAN is typically 20 to 30% too narrow, by our tests."], "structure": {"cell": {"a": 5.282, "c": 5.007}, "sites": [["Ca", "1a", 0, 0, 0], ["Sn", "1d", "1/3", "2/3", 0.5], ["Te", "1f", "2/3", "1/3", 0.5], ["O", "6l", 0.3762, 0.0187, 0.7169]], "relaxed_in": "r²SCAN", "starting_structure": "a calculated one, made by putting other elements into a structure from the Materials Project or the Crystallography Open Database and relaxing it with the learned potential PET-OMat"}, "values": {"static_permittivity": 8.96, "electronic_permittivity": 3.35, "ionic_permittivity": 5.61, "refractive_index": 1.83, "principal_refractive_indices": [1.713, 1.887, 1.887], "birefringence": 0.174, "reflectance_below_the_gap": 0.086, "electronic_polarisability_Å3_per_formula_unit": 12.7, "static_permittivity_tensor": [[9.76, 0, 0], [0, 9.76, 0], [0, 0, 7.36]], "electronic_permittivity_tensor": [[3.56, 0, 0], [0, 3.56, 0], [0, 0, 2.93]], "born_charges_e": [{"site": "Ca", "mean": 2.64, "tensor": [[2.47, 0, 0], [0, 2.47, 0], [0, 0, 2.97]]}, {"site": "Sn", "mean": 3.79, "tensor": [[4.46, 0, 0], [0, 4.46, 0], [0, 0, 2.45]]}, {"site": "Te", "mean": 4.72, "tensor": [[5.32, 0, 0], [0, 5.32, 0], [0, 0, 3.5]]}, {"site": "O", "mean": -1.86, "tensor": [[-1.66, -0.1, 0.36], [-0.12, -2.43, 0.14], [0.46, 0.12, -1.49]]}], "infrared_active_frequencies_cm-1": [129, 191, 193, 227, 287, 296, 331, 479, 531, 539, 574, 614, 662], "permittivity_that_each_adds": [0.09, 0.9, 1.11, 0.15, 0.08, 0.99, 0.41, 0.22, 1.19, 0.24, 0.0, 0.17, 0.06], "other_optical_frequencies_cm-1": [339, 625, 686], "highest_polar_longitudinal_frequency_cm-1": 719}, "ground_state": {"method": "r²SCAN", "program": "dft", "energy_above_hull_meV_per_atom": 0, "magnetic_order": "none"}, "notes_on_the_results": {"notes": ["Of the 5.61 that the ions add to the mean permittivity, 1.19 comes from the vibration at 531 cm⁻¹ (kinetic energy 88% O), 1.11 from that at 193 cm⁻¹ (89% Ca) and 0.99 from that at 296 cm⁻¹ (53% O and 40% Sn). The lowest vibration that adds 0.1 or more is at 191 cm⁻¹ (62% Ca and 32% O), and adds 0.90. The polar vibrations' mean frequency, weighted by what each adds and taken over inverse squares, is 263 cm⁻¹. That leaves out those under 191 cm⁻¹, which together add only 0.09.", "The lowest optical vibration's kinetic energy is 52% Sn, 36% Te and 11% O, and the highest one's 100% O."]}, "run_times": {"this_property": ["r²SCAN DFPT Γ-point phonons, permittivity and Born charges with their ground state (9 atoms, 96 k-points, further k-points of its own for the field's response): 27 s on 4 vCPUs (AMD EPYC 9R45)."]}}